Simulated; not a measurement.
{"step": "Ru(C2H5)Cp(CO)2* + O* → Ru(C2H5)Cp(CO)* + CO2*", "abbreviations": {"Cp": "cyclopentadienyl, C5H5"}, "face": "Ru(10-11)", "about": "Part of a network of reactions for the thermal atomic layer deposition of Ru on itself. The slab was cut from the crystal at rev-vdW-DF2's lattice (a = 2.711, c = 4.276 Å), and is 6.5 Å thick, with its lowest 50% of atoms held. In rev-vdW-DF2 its surface energy is 10% above that of the lowest face that was tried, (0001). In rev-vdW-DF2's tests of this slab with Cl, CO and an adatom, a finer k-mesh than the energies' moved an energy of adsorption by up to 0.02 eV (1.0%), a wider cell (where the site was the same) by 0.008 eV (0.4%), and more held layers by 0.09 eV (4.8%), where the percentages are of those energies' mean size.", "method": "Plane-wave PAW DFT in our DFT code. rev-vdW-DF2 made the structures and vibrations, from starts that learned potentials proposed, and r²SCAN+rVV10, optB88-vdW and RPBE are single points on those structures. optB88-vdW is close kin to rev-vdW-DF2, so their agreement shows little, and RPBE has no dispersion, so it binds large fragments too weakly. A star marks what is adsorbed. Each fragment is alone in its cell on a clean face, where a film that grows is crowded and rough. Energies are electronic, with no zero-point energy unless they say so. The slab is Ru96, with its lowest 48 atoms held, in a cell of 1.59 nm² by 25 Å, with a dipole correction. Its k-mesh is 2×2 shifted for structures and 2×2 shifted for energies, which are extrapolated from a Gaussian smearing of 0.2 eV. Each energy had a search for lower electronic states. rev-vdW-DF2's also tested for a magnet, and the other methods have spin only where it found one. Wavenumbers are with the slab held still, so by the reduced mass the stretch of a bond to one of its atoms is too low, by up to about half where that atom is much the lighter. Reactants and products are each at their lowest found, and apart, from runs that aren't among those timed here. For a metal complex that any cycle doses, a whole silane, H2, O2, O3 and N2O, that is only among the forms in which it lands from the gas. Atoms count as bonded within 1.22 times the sum of their covalent radii plus 0.1 Å, and hollows of different stacking aren't told apart.", "search": "The learned potential PET-MAD began 36 scans and 80 guesses with the bonds half made, and refined the lowest, which it also tried at 24 other places. Another learned potential climbed from 32 copies of the lowest tops. A second search began from a low pose of Ru(C2H5)Cp(CO)2* that DFT had relaxed. DFT tried 2 of the lowest paths, and a lower one may exist. Moves between sites and conformers are taken to be faster than the step. One calculator jumped between all these structures, which is the likely cause of any warning on its trajectory's energy.", "known_errors": ["Against 15 barriers of small molecules on Ru, Rh, Ir and NiAl, derived from measurements (three are those of functionals that match molecular beams, one of them RPBE), the mean absolute error was 0.41 eV (46% of the mean size) in rev-vdW-DF2, 0.50 (55%) in r²SCAN+rVV10, 0.35 (39%) in optB88-vdW and 0.16 (18%) in RPBE. On average rev-vdW-DF2 put the 7 from the gas 0.56 eV (77%) too low, the 5 splittings on the surface 0.29 eV (31%) too low and the 3 recombinations 0.28 eV (22%) too high. In rev-vdW-DF2, 29 differences between them of over 0.2 eV (0.87 on average) were 58% off, and 86% had the right sign. So rev-vdW-DF2 missed our pass mark (0.2 eV and 25%, with differences under 50% off and 85% right in sign). RPBE met it. Trends between faces are barely tested. No measured case had a halogen, a precursor or a large ligand, or was on Mo or a silicide.", "In all 26 whole reactions that were checked against tabulated enthalpies (of metal halides, carbonyls and RuO₄), all four methods put the way from the gaseous precursor to the film too far uphill, by a mean 1.6 to 1.9 eV a molecule (47% to 57% of the mean size). Their spread doesn't show this error, and how it's shared among the steps is unknown.", "A random 162 steps were searched again on PET-MAD alone, about three times as hard and from another seed. In rev-vdW-DF2 its top was over 0.1 eV lower (about 14% of a typical barrier) in 24, and that much higher in 11. Only 10 of the lower ones were converged saddles that lead to the products, and those were at most 0.5 eV lower.", "As a test of the program alone, VASP made r²SCAN+rVV10 single points on the same structures for 1099 steps of smaller fragments without spin. Its barriers differed from our DFT code's by a mean 0.004 eV (0.6% of their mean size), and by at most 0.03."], "outcome": "The top is a saddle that was converged on DFT's forces, with a negative curvature along its mode. DFT relaxations from its two sides gave the structures before and after it. Those could stop at 0.05 eV/Å, so either may be a shelf and no true minimum. It's the highest point of a path of several stages, not all of which DFT followed.", "top_above_the_reactants_eV": {"rev-vdW-DF2": 1.68, "r²SCAN+rVV10": 1.76, "optB88-vdW": 1.51, "RPBE": 1.66, "range": "0.25 eV, 15% of their mean size (0.25 eV without RPBE)"}, "reaction_energy_eV": {"rev-vdW-DF2": 0.07, "r²SCAN+rVV10": -0.07, "optB88-vdW": 0.06, "RPBE": 0.0, "range": "0.14 eV, of values near zero (0.14 eV without RPBE)", "signs": "differ"}, "rates": {"about": "By transition-state theory, at kT/h over the highest in free energy of the top and the two sides, with no tunnelling, diffusion or count of equivalent paths. Where two fragments meet, a constant is per site, and is to be multiplied by both coverages. The adsorbate's atoms vibrate harmonically on a rigid slab, with imaginary modes and those under 50 cm⁻¹ raised to that, which understates the entropy of what is loosely bound.", "°C": [200, 300, 400], "forward": {"rev-vdW-DF2_zero_point_change_to_the_top_eV": 0.02, "rev-vdW-DF2_prefactor_over_the_top_at_300_°C_per_s": "7.8e+12", "log10_rate_constant_per_s": {"rev-vdW-DF2": [-5.2, -2.0, 0.2], "r²SCAN+rVV10": [-6.0, -2.7, -0.4], "optB88-vdW": [-3.3, -0.5, 1.5], "RPBE": [-5.0, -1.9, 0.3], "range": [2.7, 2.2, 1.9], "range_without_RPBE": [2.7, 2.2, 1.9]}}, "backward": {"rev-vdW-DF2_zero_point_change_to_the_top_eV": 0.04, "rev-vdW-DF2_prefactor_over_the_top_at_300_°C_per_s": "5.2e+11", "log10_rate_constant_per_s": {"rev-vdW-DF2": [-5.9, -2.8, -0.7], "r²SCAN+rVV10": [-8.1, -4.7, -2.3], "optB88-vdW": [-4.1, -1.4, 0.5], "RPBE": [-6.4, -3.2, -1.0], "range": [4.0, 3.3, 2.8], "range_without_RPBE": [4.0, 3.3, 2.8]}}}, "in_rev-vdW-DF2": {"apart": {"Ru(C2H5)Cp(CO)2*": "Ru to 4 Ru; C to 1 Ru; C to 2 Ru (×2); H to 1 Ru; O to 2 Ru; C to 3 Ru; O to 1 Ru", "O*": "O to 3 Ru", "Ru(C2H5)Cp(CO)*": "Ru to 4 Ru; C to 1 Ru (×5); C to 2 Ru; O to 1 Ru", "CO2*": "O to 1 Ru; C to 2 Ru; O to 2 Ru"}, "along_the_path": {"before": {"eV_against_the_top_on_the_structures_mesh": -0.79, "parting_Ru1–C21_Å": 2.0, "forming_C21–O23_Å": 3.03, "bonded": "Ru to 2 Ru; C to 1 Ru; C to 3 Ru; O to 1 Ru (×2); C to 2 Ru; O to 2 Ru"}, "top": {"eV_against_the_top_on_the_structures_mesh": 0.0, "parting_Ru1–C21_Å": 2.11, "forming_C21–O23_Å": 1.83, "bonded": "Ru to 2 Ru; C to 1 Ru; C to 3 Ru; O to 1 Ru (×2); C to 2 Ru; O to 2 Ru"}, "after": {"eV_against_the_top_on_the_structures_mesh": -0.24, "parting_Ru1–C21_Å": 2.21, "forming_C21–O23_Å": 1.41, "bonded": "Ru to 2 Ru; C to 1 Ru; C to 3 Ru; O to 1 Ru (×2); C to 2 Ru; O to 2 Ru"}}, "at_the_top": {"bonds_to_the_slab_Å": {"Ru1–Ru(s)": [2.66, 2.78], "C9–Ru(s)": [2.48], "C19–Ru(s)": [2.09, 2.11, 2.49], "O20–Ru(s)": [2.18], "C21–Ru(s)": [2.19, 2.32], "O22–Ru(s)": [2.12], "O23–Ru(s)": [1.98, 2.05]}, "own_bonds_Å": {"Ru1–C2": 2.2, "C2–C5": 1.52, "Ru1–C9": 2.37, "Ru1–C11": 2.3, "C9–C11": 1.44, "Ru1–C13": 2.23, "C11–C13": 1.42, "Ru1–C15": 2.23, "C13–C15": 1.44, "Ru1–C17": 2.32, "C9–C17": 1.43, "C15–C17": 1.42, "Ru1–C19": 2.08, "C19–O20": 1.27, "Ru1–C21": 2.11, "C21–O22": 1.25}, "bader_charge_e": -1.45, "bader_charges_e": {"Ru1": 0.69, "C2": -0.1, "C5": 0.01, "C9": -0.17, "C11": -0.09, "C13": -0.09, "C15": -0.09, "C17": -0.07, "C19": 0.36, "O20": -1.06, "C21": 0.66, "O22": -1.09, "O23": -0.81}, "work_function_eV": {"clean": 5.2, "with_it": 4.46}, "d_band_centre_of_the_bonded_atoms_when_clean_eV": -1.38, "largest_move_of_a_slab_atom_Å": 0.13, "wavenumbers_cm-1": "375i 66 74 100 106 112 130 144 177 186 211 231 263 272 279 292 295 307 313 321 331 363 384 402 438 483 547 555 568 584 701 779 806 809 828 860 900 913 928 935 969 992 1005 1027 1049 1094 1149 1219 1242 1276 1293 1315 1342 1387 1394 1395 1403 1411 1417 2664 2726 2927 2960 2987 3029 3117 3139 3148 3158", "structure_Å": "Ru1 0.00 0.00 2.23; C2 -0.25 1.86 3.39; H3 -1.15 1.67 3.98; H4 0.63 1.86 4.06; C5 -0.36 3.23 2.75; H6 -0.63 3.99 3.51; H7 -1.21 3.25 2.02; H8 0.58 3.56 2.28; C9 0.22 -2.34 2.52; H10 0.20 -3.29 1.94; C11 1.41 -1.66 2.96; H12 2.41 -1.84 2.57; C13 1.07 -0.78 4.02; H14 1.76 -0.15 4.58; C15 -0.35 -0.90 4.24; H16 -0.92 -0.38 5.00; C17 -0.86 -1.86 3.33; H18 -1.91 -2.15 3.22; C19 1.51 1.22 1.47; O20 2.52 1.73 2.03; C21 -1.95 0.51 1.61; O22 -2.69 1.41 2.07; O23 -3.12 -0.86 1.34; Ru(s) -0.90 0.11 -0.27; Ru(s) 1.69 -0.33 0.05; Ru(s) -0.03 -2.41 0.05; Ru(s) 0.84 2.18 -0.27; Ru(s) 3.48 1.82 0.07; Ru(s) -2.94 1.88 0.02; Ru(s) -2.64 -1.99 -0.21; Ru(s) -4.67 -0.32 0.12"}}, "notes": ["Whatever has over nine atoms other than H is in a wider cell than the rest. Each energy is taken against its own cell's clean slab."], "doubts": ["Some of these results are doubtful; see the notes after them."], "notes_on_the_results": {"doubts": ["Ru(C2H5)Cp(CO)* is 0.73 eV higher in rev-vdW-DF2 in the lowest pose found with no bond past the usual limit."]}, "run_times": ["a search for a fragment's poses with the learned potential PET-MAD (118 atoms): 1,679 s on 16 vCPUs (Intel Xeon).", "a search for a step's saddles with the learned potential PET-MAD, 2 runs (119 atoms): 5,540 to 6,460 s each on 16 vCPUs (AMD EPYC).", "rev-vdW-DF2 search for a saddle and its ends in our DFT code, with the learned potential PET-MAD choosing the steps, 3 runs (119 atoms): 1,490 to 8,589 s each on 16 vCPUs (AMD EPYC, Intel Xeon).", "rev-vdW-DF2 relaxation of a slab in our DFT code (96 atoms): 107 s on 16 vCPUs (Intel Xeon).", "rev-vdW-DF2 single point on a slab in our DFT code, with a search for lower electronic states, 3 runs (96 to 119 atoms): 45 to 904 s each on 16 vCPUs (AMD EPYC, Intel Xeon).", "r²SCAN+rVV10 single point on a slab in our DFT code, with a search for lower electronic states, 2 runs (96 to 119 atoms): 397 to 422 s each on 16 vCPUs (Intel Xeon).", "optB88-vdW single point on a slab in our DFT code, with a search for lower electronic states, 2 runs (96 to 119 atoms): 58 to 97 s each on 16 vCPUs (AMD EPYC).", "RPBE single point on a slab in our DFT code, with a search for lower electronic states, 2 runs (96 to 119 atoms): 39 to 59 s each on 16 vCPUs (AMD EPYC).", "searches for saddles and their ends with a learned potential, and not DFT (119 atoms): 28 s on one shared H100.", "rev-vdW-DF2 force constants of an adsorbate by finite differences in our DFT code, 4 runs (119 atoms): 1,290 to 3,925 s each on 16 vCPUs (AMD EPYC, Intel Xeon)."]}